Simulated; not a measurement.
{"formula": "Cu5Sn", "space_group": "F-43m", "property": "Mössbauer parameters", "of": {"nucleus": "119Sn"}, "method": {"name": "r²SCAN", "program": "dft", "known_error": "In our tests its isomer shifts missed 27 measured ones by 0.12 mm/s on average, and its splittings were typically a quarter off, and too large for tin(II)."}, "notes": ["The parameters are for atoms at rest. Velocities are for the γ ray of 23.87 keV.", "The isomer shift is against CaSnO₃ or SnO₂, from the density at the nucleus by a straight line that is fitted to the measured shifts of 27 sites. How well it ranks similar crystals hasn't been tested.", "The values leave out spin–orbit coupling.", "The remaining notes are on the crystal's structure and ground state.", "r²SCAN puts grey tin, the reference for Sn, about 0.1 eV per atom too far below white tin, the metal (against the real difference in Mehl et al., arXiv:2010.07168). So a metal's formation energy can be about 0.1 eV too high for each Sn atom, as our fit to measured intermetallics also finds, with a wide scatter. That changes its energy above the hull only where elemental Sn is a competing phase."], "values": {"sites": {"Sn": {"isomer_shift_mm_per_s": 1.67, "quadrupole_splitting_mm_per_s": 0}}}, "structure": {"cell": {"a": 6.846}, "sites": [["Cu", "4a", 0, 0, 0], ["Cu", "16e", 0.6255, 0.6255, 0.6255], ["Sn", "4c", 0.25, 0.25, 0.25]], "relaxed_in": "r²SCAN", "starting_structure": "a calculated one from the Open Quantum Materials Database"}, "ground_state": {"method": "r²SCAN", "program": "dft", "energy_above_hull_meV_per_atom": 89, "magnetic_order": "none"}, "notes_on_the_results": {"notes": ["By Löwdin's projections, Sn's valence shell holds 1.57 s and 3.30 p electrons. These counts move charge from anions to cations, so they compare only between sites with like neighbours, and to about 0.03 electron. In a few test crystals an s electron was worth about +3.6 mm/s of shift, and a p electron −0.4.", "The remaining notes are on the crystal's structure and ground state.", "Another structure of this formula, one from our own calculations in space group P-62m, lies 48 meV per atom below the crystal."]}, "run_times": {"this_property": ["r²SCAN single point with electric field gradients, 2 runs (6 atoms): 27 s (13×13×13 k-mesh) and 41 s (17×17×17 k-mesh) on 4 vCPUs (Intel Xeon).", "r²SCAN single point (6 atoms, 10×10×10 k-mesh): 11 s on 4 vCPUs (Intel Xeon).", "Together these used 5.3 vCPU-minutes."]}}